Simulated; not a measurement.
{"formula": "Sc5Zr", "space_group": "P-62m", "property": "orbital make-up of the electronic states", "method": {"name": "r²SCAN, with Löwdin's projections of the states", "program": "our DFT code", "known_error": "In our tests on 61 crystals, our DFT code and VASP agreed within 0.05 eV on a centre and 1 point on a share nine times in ten, but another choice of orbitals often changes a share by 10 to 60% of itself, and typically moves a centre by 0.1 eV, or by 0.3 for an early metal's d and 0.7 for a metal's p."}, "notes": ["Our DFT code projects the states on free atoms' orbitals, made orthogonal by Löwdin's method, and our own script averages over energy, so counts and shares are approximate.", "A shell's centre is the mean energy of the middle 80% of its filled states, over all its element's atoms, and its marks are the means around their 10% and 90% points. Its count includes its share of the bonds, so a formally empty shell has one too.", "Energies are from the Fermi level, and states are counted down to −17 eV. A shell may have gaps between its marks, so its centre is a mean and needn't be a level. Weight in a distant band can pull a mark far out, and the centre too.", "Densities of states are of both spins, and are converged to about 5%, except beside narrow peaks and in dips. Those at the Fermi level are averaged over about 0.1 eV, so beside a steep edge they take in its tail.", "The rest of the states lies in shells that aren't named, such as most elements' outer s, or in no orbital, as between the atoms. Most metals' empty p shells aren't projected on, so their neighbours' counts and shares take in part of that weight.", "The d shell of Sc is wide enough to take in part of the neighbours' states, so its weight in the filled states and at the Fermi level can be too high.", "The remaining notes are on the crystal's structure and ground state.", "r²SCAN can give a metal moments that are too large, or that the real one lacks, and can choose the wrong order."], "caution": "The crystal's structure or ground state is in some doubt; see the notes after the results.", "values": {"filled_shells": {"Sc 3d": {"electrons_per_atom": 1.8, "centre_eV": -0.94, "lower_mark_eV": -2.1, "upper_mark_eV": -0.2}, "Zr 4d": {"electrons_per_atom": 3.3, "centre_eV": -0.95, "lower_mark_eV": -2.1, "upper_mark_eV": -0.2}}, "states_at_the_fermi_level_per_eV_per_atom": 1.02, "mean_states_per_eV_per_atom_in_ranges_from_the_fermi_level": {"−1.5 to 0 eV": 1.26, "−0.3 to 0 eV": 1.35, "0 to 0.3 eV": 1.14, "0 to 1.5 eV": 1.52}, "shares_at_the_fermi_level_percent": {"Sc 3d": 65, "Zr 4d": 21, "the rest": 15}, "states_at_the_fermi_level_per_eV_per_atom_of_its_element": {"Sc 3d": 0.79, "Zr 4d": 1.27}}, "structure": {"cell": {"a": 5.707, "c": 5.208}, "sites": [["Sc", "2c", "1/3", "2/3", 0], ["Sc", "3g", 0.3262, 0, 0.5], ["Zr", "1a", 0, 0, 0]], "relaxed_in": "r²SCAN", "starting_structure": "a calculated one from the Alexandria database"}, "ground_state": {"method": "r²SCAN", "program": "our DFT code", "energy_above_hull_meV_per_atom": 20, "magnetic_order": "ferrimagnetic", "kind_of_order_is_decided_in_this_method": false}, "notes_on_the_results": {"notes": ["Within 1.5 eV of the Fermi level the density of states, per eV and atom and averaged over about 0.1 eV, is highest (2.41) at +1.20 eV. Within 1.5 eV of the Fermi level it is lowest (0.86) at −1.45 eV.", "The remaining notes are on the crystal's structure and ground state.", "Another structure of this formula, one from Alexandria in space group Cm, lies 11 meV per atom below the crystal.", "The magnetic order is undecided, since the lowest states are too close to rank with confidence."]}, "run_times": {"this_property": ["Our DFT code, r²SCAN single point with density of states (12 atoms, 196 k-points, 1,183-point k-mesh for the density of states, spin-polarised): 80 s on 16 vCPUs (AMD EPYC)."]}}